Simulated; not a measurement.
{"material": "amorphous SiO₂/largely crystalline HfO₂ with an oxide layer of 75% Lu and 25% Al", "family": "dipole layers between amorphous silica and largely crystalline hafnia", "design": {"dopant": "Al", "codopant": "Lu", "share": 75}, "added_cations_1e14_per_cm2": {"Al": 1.81, "Lu": 5.44}, "method": "Learned potentials made this structure. NEP89 quenched the two films, and PET-MAD relaxed them, and then, with every mass set to 25 u, melted the middle of the stack at 5000 K, held it at 3200 K for 4.5 ps, cooled it to 1400 K in 9 ps and then to 100 K, and relaxed it. r²SCAN at 500 eV (PAW, Γ point, dipole correction) then relaxed it for up to 12 steps, towards 0.12 eV/Å. Atoms tagged 0 stayed where the potentials put them, and those tagged 2 moved as one body. The undoped stacks' and crystalline oxides' values were calculated beforehand in the DFT code, with the same PAW files. A threshold shift is the vacuum step of a blank, which is the same stack with a layer of HfO₂, less this stack's.", "check_against_measurements": "This method missed its check: for six elements, differences between mean shifts were 0.32 V off, where 0.25 was allowed and predicting no change gives 0.44. That supports a large change's direction, and not its size. The other quantities are unchecked. Measured with Al alone, in other stacks: +40 mV for each 10¹⁴/cm² (Suarez-Segovia et al., IEEE Electron Device Letters), and +0.12 V for 0.56 nm of its oxide (Zheng et al., IEEE Transactions on Electron Devices, 2022). No measured shift was compared for Lu.", "limits": "There is no silicon channel, gate metal or fixed charge, and the layer was put at the interface by hand. The potentials have no explicit long-range electrostatics. PET-MAD's energies favour large dipoles more than r²SCAN's do, so it probably exaggerates differences between layers. The slab's free faces can set its gap. The melt's height is fixed by an assumed volume for each oxide, which the added thickness mostly repeats.", "note": "This is one small glass. Its step scatters from glass to glass by 0.6 to 1.2 V, depending on the layer, so only the mean of many is a prediction. A state's shares are as the DFT code divides it among the atoms, and another division would give other shares.", "zero_of_the_shifts": "The blank only adds HfO₂ to HfO₂, which should shift nothing, yet its vacuum step lies 0.26 ± 0.05 V from that of the stack with no layer, for an unknown cause. So the zero of these shifts is unsure by about that much, and those from the blank were mostly more negative than the measured ones. This layer's mean shift is negative from the blank and positive from the stack with no layer, so the calculation doesn't show which way it moves a threshold.", "threshold_shift_of_all_cells_V": {"mean": -0.116, "standard_error": 0.075, "cells": 128, "mean_from_the_stack_with_no_layer": 0.149}, "r2SCAN": {"vacuum_step_hafnia_less_silica_eV": -2.422, "slab_gap_eV": 3.468, "highest_filled_state_shares": {"Si": 0.03, "O": 0.88, "Hf": 0.01, "Lu": 0.08, "Al": 0.0}, "lowest_empty_state_shares": {"Si": 0.0, "O": 0.4, "Hf": 0.58, "Lu": 0.0, "Al": 0.01}, "threshold_shift_V": 0.728, "largest_force_left_eV_per_angstrom": 0.092, "dopants": {"Al": {"effective_coordination_number": 4.44, "oxygen_bond_angstrom": 1.814, "share_of_its_oxygens_on_Si": 0.33, "share_of_its_oxygens_on_Hf": 0.89}, "Lu": {"effective_coordination_number": 5.57, "oxygen_bond_angstrom": 2.203, "share_of_its_oxygens_on_Si": 0.5, "share_of_its_oxygens_on_Hf": 0.71}}, "Si_O_Si_bridges": 39, "oxygens_on_one_Si": 18, "O_O_bonds": 0}, "structure_from_the_learned_potentials": {"cell_angstrom": [10.5, 10.5, 29.0], "elements": "Si O O O O O Si O O O O O Si Si O Si O O O Si O O O Si O Si Si Si O O Si Si O Si Si Si O O O Si Si O Si O O Si O O O O O Si O Si O O O O Si O Si O Si O O O O O O O O O O O O O O O Hf Hf O O O O O Hf Hf Hf Hf O O O O O O O Hf O Hf Hf O Hf O Hf Hf O O O O O Hf O O O O O O Hf O O O Hf O O Hf Hf O Hf O O Hf O Hf Hf O Hf O O O O O O Hf Hf O Lu Lu Al Lu O Lu O O O O O O Al O O O O Lu Lu", "tags": "11011111001111111000010010000111011000100000100000101010101000101110011111122212122121211121221121222221222111211212211212111112221221221112221111111111111111111111", "positions_angstrom": [[9.969, 2.056, 11.721], [8.317, 8.259, 10.892], [5.498, 1.942, 7.838], [5.285, 8.593, 12.093], [6.634, 0.884, 13.786], [3.786, 7.552, 10.125], [2.529, 6.701, 9.556], [6.409, 7.519, 17.796], [8.62, 5.064, 6.738], [3.021, 6.167, 8.044], [2.81, 0.115, 11.511], [8.387, 1.626, 12.092], [5.286, 7.822, 10.655], [7.337, 2.2, 13.301], [4.149, 4.911, 12.57], [8.977, 3.338, 15.761], [1.696, 4.61, 13.345], [2.45, 4.68, 5.835], [6.457, 4.384, 8.067], [3.416, 8.642, 6.299], [3.221, 0.674, 7.478], [8.278, 5.956, 9.271], [1.993, 8.897, 7.095], [6.089, 3.212, 7.016], [8.456, 4.776, 16.302], [8.752, 9.887, 7.36], [2.376, 6.126, 6.529], [6.188, 8.374, 7.85], [5.011, 3.895, 6.012], [3.656, 1.886, 9.924], [2.677, 5.622, 12.463], [4.024, 1.208, 11.344], [9.232, 0.253, 6.061], [4.673, 3.516, 13.202], [7.894, 6.68, 10.686], [0.744, 7.982, 7.622], [3.233, 3.182, 7.831], [9.786, 8.64, 7.533], [1.166, 7.54, 9.166], [7.53, 5.58, 7.854], [8.826, 3.444, 6.639], [0.48, 1.343, 7.678], [0.002, 1.269, 6.118], [3.533, 9.895, 5.269], [2.208, 5.742, 10.869], [3.462, 3.5, 6.231], [7.404, 2.807, 6.168], [4.726, 8.61, 7.232], [8.807, 0.345, 8.679], [3.287, 2.171, 5.324], [5.592, 5.533, 16.45], [3.953, 1.818, 8.38], [2.28, 10.21, 13.904], [2.821, 0.724, 5.872], [8.725, 6.102, 11.971], [9.991, 2.781, 5.712], [6.246, 3.358, 12.885], [9.069, 2.975, 8.181], [5.233, 7.082, 16.707], [6.768, 6.92, 7.432], [9.789, 1.638, 8.738], [0.836, 6.633, 6.691], [1.512, 10.445, 12.467], [7.237, 9.408, 7.186], [5.488, 0.67, 11.246], [10.346, 1.609, 10.222], [10.1, 3.608, 11.792], [3.229, 7.18, 5.618], [1.272, 0.677, 5.358], [6.26, 6.522, 10.816], [6.28, 3.193, 17.584], [6.023, 8.667, 9.442], [8.808, 7.286, 18.159], [6.184, 1.867, 19.782], [7.092, 10.371, 18.268], [10.079, 5.394, 23.682], [2.022, 5.4, 23.721], [7.59, 3.652, 21.913], [1.377, 10.448, 15.745], [0.874, 0.144, 23.302], [1.052, 8.891, 19.911], [10.116, 3.643, 21.725], [2.023, 8.893, 23.721], [3.81, 2.293, 12.573], [4.823, 5.406, 23.663], [9.571, 8.044, 12.624], [3.454, 8.898, 22.187], [10.43, 3.684, 19.646], [5.053, 3.572, 19.539], [6.246, 5.328, 19.399], [4.825, 1.905, 23.665], [9.004, 9.045, 19.924], [10.116, 7.146, 21.725], [4.864, 7.15, 21.705], [2.181, 5.455, 16.074], [1.16, 0.188, 17.902], [8.707, 5.401, 22.209], [0.615, 9.189, 12.07], [8.706, 1.901, 22.209], [0.874, 7.146, 23.304], [7.592, 7.153, 21.914], [6.115, 0.154, 23.297], [4.823, 8.903, 23.661], [10.498, 0.099, 19.711], [0.875, 3.645, 23.304], [2.336, 0.146, 21.903], [4.864, 3.649, 21.708], [10.316, 6.764, 14.028], [8.32, 3.163, 14.235], [3.784, 5.386, 20.019], [6.116, 3.652, 23.296], [8.933, 5.58, 20.047], [1.208, 3.58, 18.042], [7.263, 5.403, 23.726], [3.608, 2.173, 20.012], [2.338, 3.649, 21.906], [10.079, 8.902, 23.681], [2.001, 3.75, 15.212], [0.006, 3.637, 15.223], [2.025, 1.895, 23.721], [10.42, 9.264, 15.583], [6.116, 7.153, 23.294], [8.747, 3.665, 18.58], [3.857, 8.799, 20.048], [5.122, 7.084, 19.655], [7.865, 5.452, 18.164], [8.768, 1.969, 16.566], [3.455, 1.898, 22.189], [7.266, 1.905, 23.731], [7.588, 0.155, 21.915], [2.425, 1.904, 18.298], [7.263, 8.904, 23.727], [3.454, 5.4, 22.189], [5.32, 10.485, 19.618], [2.335, 7.148, 21.902], [8.706, 8.904, 22.208], [3.883, 0.254, 18.242], [1.022, 1.861, 19.86], [2.187, 1.914, 16.124], [4.863, 0.151, 21.708], [10.083, 1.895, 23.678], [10.114, 0.142, 21.722], [10.339, 7.192, 19.588], [7.702, 1.85, 18.302], [4.309, 3.55, 14.861], [2.554, 8.916, 18.33], [9.799, 4.823, 13.354], [5.073, 3.885, 16.481], [3.913, 8.621, 13.82], [8.308, 9.103, 13.465], [0.896, 7.364, 15.745], [8.964, 1.556, 19.91], [0.54, 1.255, 12.68], [3.823, 3.631, 17.773], [0.931, 5.437, 19.841], [6.358, 8.694, 19.984], [5.039, 7.962, 15.423], [7.649, 8.682, 18.711], [1.098, 7.199, 17.919], [3.981, 7.122, 17.864], [2.749, 7.051, 13.22], [2.496, 8.869, 16.106], [2.379, 5.411, 18.257], [7.056, 10.04, 12.072]]}, "structure_after_r2SCAN": {"cell_angstrom": [10.5, 10.5, 29.0], "elements": "Si O O O O O Si O O O O O Si Si O Si O O O Si O O O Si O Si Si Si O O Si Si O Si Si Si O O O Si Si O Si O O Si O O O O O Si O Si O O O O Si O Si O Si O O O O O O O O O O O O O O O Hf Hf O O O O O Hf Hf Hf Hf O O O O O O O Hf O Hf Hf O Hf O Hf Hf O O O O O Hf O O O O O O Hf O O O Hf O O Hf Hf O Hf O O Hf O Hf Hf O Hf O O O O O O Hf Hf O Lu Lu Al Lu O Lu O O O O O O Al O O O O Lu Lu", "tags": "11011111001111111000010010000111011000100000100000101010101000101110011111122212122121211121221121222221222111211212211212111112221221221112221111111111111111111111", "positions_angstrom": [[10.029, 1.885, 11.695], [8.328, 8.124, 10.867], [5.498, 1.942, 7.838], [5.375, 8.432, 12.062], [6.649, 0.711, 13.696], [3.788, 7.53, 10.123], [2.526, 6.691, 9.538], [6.771, 7.164, 17.535], [8.62, 5.064, 6.738], [3.021, 6.167, 8.044], [2.778, 0.035, 11.239], [8.446, 1.413, 12.002], [5.306, 7.719, 10.602], [7.384, 1.993, 13.175], [4.239, 4.757, 12.41], [9.249, 2.952, 15.556], [1.79, 4.407, 13.18], [2.45, 4.68, 5.835], [6.457, 4.384, 8.067], [3.416, 8.642, 6.299], [3.221, 0.674, 7.478], [8.326, 5.894, 9.251], [1.993, 8.897, 7.095], [6.089, 3.212, 7.016], [8.888, 4.461, 16.067], [8.752, 9.887, 7.36], [2.376, 6.126, 6.529], [6.188, 8.374, 7.85], [5.011, 3.895, 6.012], [3.742, 1.936, 9.928], [2.752, 5.468, 12.392], [4.041, 1.075, 11.25], [9.232, 0.253, 6.061], [4.792, 3.355, 13.013], [7.883, 6.55, 10.666], [0.744, 7.982, 7.622], [3.233, 3.182, 7.831], [9.786, 8.64, 7.533], [1.167, 7.533, 9.166], [7.53, 5.58, 7.854], [8.826, 3.444, 6.639], [0.48, 1.343, 7.678], [0.002, 1.269, 6.118], [3.533, 9.895, 5.269], [2.238, 5.715, 10.843], [3.462, 3.5, 6.231], [7.404, 2.807, 6.168], [4.726, 8.61, 7.232], [8.807, 0.345, 8.679], [3.287, 2.171, 5.324], [6.009, 5.177, 16.203], [3.953, 1.818, 8.38], [2.448, 9.997, 13.646], [2.821, 0.724, 5.872], [8.668, 5.959, 11.969], [9.991, 2.781, 5.712], [6.352, 3.167, 12.655], [9.069, 2.975, 8.181], [5.613, 6.723, 16.434], [6.768, 6.92, 7.432], [9.789, 1.638, 8.738], [0.836, 6.633, 6.691], [1.578, 10.246, 12.272], [7.237, 9.408, 7.186], [5.485, 0.48, 11.174], [10.427, 1.543, 10.184], [10.1, 3.437, 11.826], [3.229, 7.18, 5.618], [1.272, 0.677, 5.358], [6.247, 6.393, 10.72], [6.572, 2.796, 17.273], [6.05, 8.62, 9.45], [9.163, 6.981, 17.879], [6.514, 1.53, 19.525], [7.436, 10.034, 18.0], [10.444, 5.064, 23.386], [2.386, 5.07, 23.425], [7.954, 3.322, 21.617], [1.615, 10.18, 15.505], [1.238, -0.185, 23.006], [1.407, 8.576, 19.633], [10.481, 3.314, 21.428], [2.388, 8.564, 23.425], [3.851, 2.126, 12.518], [5.188, 5.076, 23.367], [9.621, 7.903, 12.554], [3.819, 8.569, 21.89], [10.732, 3.348, 19.344], [5.39, 3.236, 19.259], [6.584, 4.981, 19.118], [5.19, 1.576, 23.368], [9.351, 8.724, 19.644], [10.48, 6.816, 21.429], [5.229, 6.821, 21.408], [2.397, 5.077, 15.818], [1.508, -0.137, 17.638], [9.072, 5.072, 21.913], [0.683, 8.978, 11.918], [9.071, 1.572, 21.913], [1.239, 6.817, 23.007], [7.957, 6.824, 21.617], [6.479, -0.176, 23.0], [5.188, 8.573, 23.364], [10.847, -0.226, 19.426], [1.24, 3.316, 23.008], [2.7, -0.184, 21.607], [5.228, 3.319, 21.412], [10.44, 6.583, 13.87], [8.326, 2.905, 14.175], [4.124, 5.071, 19.744], [6.481, 3.323, 23.0], [9.276, 5.262, 19.746], [1.499, 3.242, 17.761], [7.628, 5.074, 23.43], [3.943, 1.853, 19.734], [2.703, 3.319, 21.61], [10.444, 8.572, 23.385], [2.204, 3.4, 14.925], [0.224, 3.156, 14.898], [2.39, 1.565, 23.425], [10.742, 8.913, 15.372], [6.481, 6.824, 22.997], [9.005, 3.339, 18.336], [4.214, 8.461, 19.742], [5.468, 6.74, 19.366], [8.199, 5.164, 17.882], [9.121, 1.58, 16.359], [3.82, 1.569, 21.893], [7.631, 1.575, 23.435], [7.953, -0.175, 21.618], [2.754, 1.589, 18.03], [7.628, 8.575, 23.431], [3.819, 5.071, 21.893], [5.674, 10.137, 19.327], [2.7, 6.819, 21.606], [9.071, 8.575, 21.911], [4.235, -0.061, 17.97], [1.365, 1.532, 19.59], [2.498, 1.604, 15.877], [5.227, -0.178, 21.412], [10.448, 1.566, 23.381], [10.479, -0.188, 21.426], [10.706, 6.878, 19.28], [8.004, 1.518, 18.052], [4.517, 3.344, 14.666], [2.906, 8.596, 18.029], [9.758, 4.684, 13.346], [5.368, 3.564, 16.225], [4.098, 8.431, 13.804], [8.415, 9.012, 13.403], [1.342, 7.037, 15.351], [9.318, 1.245, 19.636], [0.591, 1.025, 12.611], [4.142, 3.331, 17.531], [1.252, 5.11, 19.547], [6.718, 8.343, 19.703], [5.428, 7.618, 15.168], [8.003, 8.355, 18.427], [1.472, 6.907, 17.614], [4.335, 6.764, 17.55], [2.826, 6.83, 13.317], [2.874, 8.658, 15.789], [2.695, 5.084, 17.98], [7.114, 9.872, 11.968]]}, "run_times": ["melt and quench of 2 cells with the learned potential PET-MAD, 64 runs (164 atoms): 2,341 to 5,345 s each on 4 vCPUs (AMD EPYC, Intel Xeon).", "r²SCAN relaxation, 128 runs (164 atoms): 129 to 1,800 s each on 16 vCPUs (AMD EPYC, Intel Xeon).", "HSE06 single point, 4 runs (164 atoms): 453 to 1,175 s each on 16 vCPUs (AMD EPYC, Intel Xeon)."]}